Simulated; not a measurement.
{"formula": "Ba3Sr4O7", "space_group": "Immm", "property": "surface energy and band edges", "of": {"face": "(1 0 7)", "termination": "O, with Ba3Sr4O5 at 0.15 Å beneath it as cut"}, "method": {"name": "r²SCAN on a slab, with HSE06 for the band edges that are marked so", "program": "dft", "known_error": "In our tests on ten faces, ionisation energies were on average 0.4 eV off in HSE06 and 0.8 in r²SCAN, and up to 1.1 and 1.7 too low (MgO), and seven faces' affinities 0.3 and 0.4 eV off on average, and up to 0.9 and 1.2; the surface energy is untested."}, "notes": ["The cut breaks 8.0 Sr–O (2.52 to 2.73 Å) and 6.0 Ba–O (2.67 to 2.77 Å) bonds per nm², for the two new faces together.", "The slab is bare and stoichiometric. A learned potential (PET-OMat) chose its cut and starting positions, from which r²SCAN relaxed it, with its middle held. A reconstruction may have been missed.", "The remaining notes are on the crystal's structure and ground state.", "The gap in r²SCAN is typically 20 to 30% too narrow, by our tests."], "structure": {"cell": {"a": 3.763, "b": 5.336, "c": 26.466}, "sites": [["Ba", "2a", 0, 0, 0], ["Ba", "4i", 0, 0, 0.1451], ["Sr", "4i", 0, 0, 0.2852], ["Sr", "4i", 0, 0, 0.4282], ["O", "2d", 0.5, 0, 0.5], ["O", "4j", 0.5, 0, 0.0735], ["O", "4j", 0.5, 0, 0.2221], ["O", "4j", 0.5, 0, 0.3597]], "relaxed_in": "r²SCAN", "starting_structure": "a calculated one from the Materials Project", "slab": {"atoms": 84, "thickness_A": 16.0, "surface_cell": {"a": 5.34, "b": 18.86, "gamma": 98.1}}}, "values": {"surface_energy_J_per_m2": 0.48, "ionisation_energy_eV": 3.37, "electron_affinity_eV": 0.5, "ionisation_energy_hse06_eV": 3.99, "electron_affinity_hse06_eV": 0.14, "tensile_surface_stress_averaged_over_directions_N_per_m": 1.7, "outer_atoms_move_out_from_slab_middle_A": {"O": -0.17}}, "ground_state": {"method": "r²SCAN", "program": "dft", "energy_above_hull_meV_per_atom": 36, "magnetic_order": "none"}, "run_times": {"this_property": ["The learned potential PET-OMat, first guess at the structure, which DFT may not use (14 atoms): 6 s on 4 vCPUs (Intel Xeon).", "The learned potential PET-OMat, screening and relaxations of candidate slabs, 3 runs (at most 128 atoms): from 42 s (1 face) to 4.5 min (15 faces) on 16 vCPUs (Intel Xeon), summing to 6.5 min.", "r²SCAN relaxation in a fixed cell (56 atoms, 3 k-points, cell with vacuum, 4 steps): 24 s on 16 vCPUs (AMD EPYC).", "r²SCAN single point (56 atoms, 8 k-points, cell with vacuum): 48 s on 16 vCPUs (Intel Xeon).", "r²SCAN single point, 3 runs: from 15 s (28 atoms, 30 k-points) to 30 s (14 atoms, 72 k-points) on 4 vCPUs, summing to 66 s.", "r²SCAN relaxation in a fixed cell, 7 runs (cell with vacuum): from 12 s (28 atoms, 9 k-points, 4 steps) to 88 s (84 atoms, 6 k-points, 7 steps) on 16 vCPUs, summing to 5.5 min.", "r²SCAN single point, 8 runs (cell with vacuum): from 13 s (56 atoms, 2 k-points) to 56 s (84 atoms, 8 k-points) on 16 vCPUs (AMD EPYC), summing to 3.9 min.", "r²SCAN single point, 2 runs (28 atoms, cell with vacuum): 22 s (6 k-points) and 38 s (12 k-points) on 4 vCPUs (AMD EPYC).", "r²SCAN single point (56 atoms, 6 k-points, cell with vacuum): 3 s on one H100 GPU.", "r²SCAN single point with band energies, 4 runs (cell with vacuum): from 43 s (56 atoms, 12 k-points, bands at 22 k-points) to 1.9 min (84 atoms, 6 k-points, bands at 17 k-points) on 16 vCPUs (AMD EPYC), summing to 6.0 min.", "r²SCAN single point with band energies, 2 runs (14 atoms, bands at 1 k-point): 8 s (48 k-points) and 11 s (49 k-points) on 4 vCPUs (AMD EPYC).", "HSE06 single point with band energies (14 atoms, 49 k-points, bands at 3 k-points): 17 s on 16 vCPUs (AMD EPYC).", "HSE06 single point, 4 runs (cell with vacuum): from 19 s (28 atoms, 6 k-points) to 91 s (56 atoms, 3 k-points) on 16 vCPUs (AMD EPYC), summing to 3.6 min.", "Together these used 7.4 vCPU-hours and 3 s of an H100.", "These runs were for 4 cuts of its faces together."]}}